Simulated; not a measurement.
{"material": "Fm-3m Pd(111) on P-6m2 WN(0001)", "family": "joints between two conductors", "design": {"substrate": "WN", "film": "Pd", "fit": 1}, "method": "One abrupt interface between two stoichiometric slabs in vacuum, at 0 K, with the film strained to the substrate. Indices are on the axes of each space group's standard setting. Each crystal was relaxed beforehand in r²SCAN+rVV10 in VASP. The learned potential PET-MAD ranked its faces and endings, and with D3 chose the arrangement, and but for magnetic metals and some other magnets set the film's thinning and inner displacements and each slab's far face, which DFT holds as they are. r²SCAN+rVV10 in our DFT code (PAW, 480 eV, dipole correction) relaxed up to 6 Å on each side of the interface, and the same atoms of each slab alone, for up to three pairs of endings. The values are those of the pair with the highest work of separation less the cost of its two cuts, which is the potential's less what the bare slabs gain in DFT.", "check_against_measurements": {"summary": "The works were compared with published values for 30 pairs. The 6 pairs of solid elements, whose values rest on estimated surface energies, were 0.27 J/m² off (root mean square), but the 24 of a metal on a carbide, nitride or boride, mostly measured as liquid drops and then raised by 28% (the median by which the solid metals' calculated surface energies exceed their liquids' measured surface tensions), were 1.3 J/m² too high on average, and their differences hardly beat predicting none (1.15 against 1.26 J/m²). The work functions of 41 faces, nearly all of elements, were 0.31 eV off, and 0.11 eV too low on average. Works between other compounds, and the distance, are unchecked. About a fifth of the library was added after this comparison: most of its magnets, ordered alloys and semimetals, every crystal of over 24 atoms, and those with Pr, Nd or a noble gas.", "properties": {"work of separation": {"bar": "missed, with an error in a change of 1.18 J/m², against a bar of 0.45 and 1.44 for predicting no change", "least_change_taken_as_resolved": "1.45 J/m²"}, "contact potential": {"bar": "missed, with an error in a change of 0.41 eV, against a bar of 0.30 and 0.82 for predicting no change", "least_change_taken_as_resolved": "0.45 eV"}}}, "warnings": ["Nothing tests how far the two crystals would react in time, or whether this interface could be grown. Other faces, endings or oxygen contents can give very different values."], "substrate": {"formula": "WN", "space_group": "P-6m2", "lattice_lengths_A": [2.845, 2.845, 2.888], "face": "(0001)", "cells_in_the_ending": 1, "outer_planes_before_relaxing": "W, N at 1.4 Å, W at 2.9 Å", "on_the_relaxed_bare_face": "each element's outermost atom lies at a depth of 0.0 Å for W and 1.4 Å for N", "bare_work_function_eV": 5.29}, "film": {"formula": "Pd", "space_group": "Fm-3m", "lattice_lengths_A": [3.897, 3.897, 3.897], "face": "(111)", "cells_in_the_ending": 1, "outer_planes_before_relaxing": "Pd, Pd at 2.3 Å", "note": "The lattice lengths are the unstrained crystal's, and the bare levels the strained film's.", "bare_work_function_eV": 5.21}, "fit": "1 cell of Pd(111) on 1 of WN(0001), with [01-1] along [11-20], in 7.0 Å² and 14 atoms; the film is strained by +3.2% and +3.2% in the plane and −2.8% along its normal", "values": {"work_of_separation_J_per_m2": 6.31, "shortest_distance_across_A": 2.67, "contact_potential_eV": -0.08}, "standard_errors": {}, "definitions": {"work_of_separation_J_per_m2": "The energy to part the interface into two relaxed slabs, with the film still strained.", "shortest_distance_across_A": "The shortest distance between an atom of the substrate and one of the film.", "contact_potential_eV": "The film's work function less the substrate's, on the bare faces that join."}, "search": ["the learned potential PET-MAD, with D3's dispersion, relaxed 32 placings of 2 pairs of endings, and has a work of separation of 5.80 J/m² for this one", "WN ends, before relaxing and in one cell of its face, in W, N at 1.4 Å, W at 2.9 Å"], "other_endings": [], "bonding": "shortest distance across 2.67 Å (Pd–W, the film's atom first); contacts within 1.17 times their covalent radii and 0.7 Å of both atoms' shortest: Pd–W 42.8 per nm² at 2.67–2.68 Å", "structure": {"cell_A": [[2.845, 0.0, 0.0], [-1.422, 2.464, 0.0], [0.0, 0.0, 35.84]], "symbols": "N W N W N W N W Pd Pd Pd Pd Pd Pd", "substrate_atoms": 8, "positions_from_the_learned_potential_A": [[0.01, 1.65, 6.54], [0.01, 0.0, 7.67], [0.0, 1.64, 9.2], [0.0, 0.0, 10.58], [-0.0, 1.64, 12.0], [1.41, 2.46, 13.45], [-0.01, 1.63, 14.83], [1.41, 2.45, 16.28], [1.41, 0.81, 29.3], [1.41, 2.45, 27.12], [-0.02, 1.62, 24.96], [1.41, 0.81, 22.8], [1.42, 2.45, 20.62], [-0.01, 1.63, 18.42]], "relaxed_positions_A": [[0.01, 1.65, 6.54], [0.01, 0.0, 7.67], [0.0, 1.64, 9.2], [0.0, 0.0, 10.58], [-0.0, 1.64, 12.02], [1.42, 2.46, 13.45], [0.01, 1.64, 14.88], [1.42, 2.46, 16.3], [1.4, 0.82, 29.34], [1.4, 2.46, 27.16], [-0.02, 1.64, 25.01], [1.41, 0.82, 22.84], [1.41, 2.46, 20.65], [-0.0, 1.64, 18.41]], "largest_force_eV_per_A": 0.021}, "run_times": ["structure search with the learned potential PET-MAD and D3 (14 atoms): 58 s on 16 vCPUs (Intel Xeon).", "r²SCAN+rVV10 relaxation of a slab in our DFT code, 3 runs (6 to 14 atoms): 11 to 50 s each on 16 vCPUs (AMD EPYC).", "r²SCAN+rVV10 single point of a slab in our DFT code, 3 runs (6 to 14 atoms): 6 to 32 s each on 16 vCPUs (AMD EPYC)."]}